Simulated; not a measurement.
{"formula": "RhNb3S6", "space_group": "P6_322", "property": "relaxed structure and formation energy", "method": {"name": "r²SCAN", "program": "dft", "known_error": "On compounds other than oxides and halides in our tests, it missed measured formation enthalpies by 0.06 eV per atom and volumes by 1.6% on average. Its competing phases and elements may have used any of our builds. Put on one zero, their energies agreed within 0.13 meV per atom in nine of ten, but about one magnetic run in fifty ended in another state."}, "notes": ["A learned potential took the relaxation's first steps, and DFT finished it. No distortion of lower symmetry was looked for, except any that an order of spins or orbitals brings, so the crystal may be unstable against one.", "The hull is built from a list of measured and predicted phases of these elements, in the same method. Most of those were relaxed by a learned potential and then loosely by DFT, which in a few left the potential's cell as it was.", "In our tests the cohesive energies of 22 transition metals missed by 0.4 eV per atom on average, and a compound carries its elements' errors in proportion.", "The states at the Fermi level are averaged over about 0.1 eV.", "A label such as Nb1 counts that element's sites, in the structure's order.", "The formation energy is relative to fcc Rh, bcc Nb and orthorhombic S₈.", "Our list of phases has no other structure of this formula, so none was compared."], "values": {"formation_energy_eV_per_atom": -1.193, "energy_above_hull_meV_per_atom": 0, "cohesive_energy_eV_per_atom": 5.44, "band_gap_eV": 0.0, "states_at_fermi_level_per_eV_per_atom": 0.29, "unenhanced_sommerfeld_coefficient_mJ_per_K2_per_mol_of_atoms": 0.69, "density_g_per_cm3": 5.46, "volume_Å3_per_atom": 17.46, "magnetic_order": "none", "dimensions_of_bonding": 3, "is_polar": false, "nearest_neighbours_Å": {"Rh–S": 2.41, "Nb–S": 2.46}, "neighbours": {"Rh": "6 S at 2.41 Å and 2 Nb at 3.06 Å [RhS₆ octahedron]", "Nb1": "6 S at 2.48 Å and 6 Nb at 3.34 Å [NbS₆ trigonal prism]", "Nb2": "6 S (3 at 2.46 and 3 at 2.52 Å), 1 Rh at 3.06 Å and 6 Nb at 3.34 Å [NbS₆ trigonal prism]", "S": "1 Rh at 2.41 Å and 3 Nb (1 at 2.46, 1 at 2.48 and 1 at 2.52 Å)"}, "lowest_mixture_of_other_formulas": [{"formula": "RhNb4S8", "space_group": "P6_3/mmc", "share_of_atoms": 0.959, "formation_energy_eV_per_atom": -1.218, "structure_is_by_analogy": true}, {"formula": "Rh17S15", "space_group": "Pm-3m", "share_of_atoms": 0.021, "formation_energy_eV_per_atom": -0.553, "structure_is_from": "the Materials Project"}, {"formula": "NbRh3", "space_group": "P6_3/mmc", "share_of_atoms": 0.02, "formation_energy_eV_per_atom": -0.582, "structure_is_from": "the Materials Project"}], "energy_above_that_mixture_meV_per_atom": -1}, "structure": {"cell": {"a": 5.79, "c": 12.027}, "sites": [["Rh", "2c", "1/3", "2/3", 0.25], ["Nb", "2a", 0, 0, 0], ["Nb", "4f", "1/3", "2/3", 0.5041], ["S", "12i", -0.0008, 0.3318, 0.6302]], "relaxed_in": "r²SCAN", "before_relaxation": {"source": "a guess, made by putting other elements into another crystal's structure, and relaxing or resizing it with learned potentials", "space_group": "P6_322", "cell": {"a": 5.81, "c": 11.94}, "sites": [["Rh", "2c", "1/3", "2/3", 0.25], ["Nb", "2a", 0, 0, 0], ["Nb", "4f", "1/3", "2/3", 0.5034], ["S", "12i", 0.0008, 0.3323, 0.6305]]}}, "notes_on_the_results": {"notes": ["Through its 6 S, Rh shares faces with 2 Nb, and corners with 12 Nb. Through its 6 S, Nb1 shares edges with 6 Nb, and corners with 6 Rh. Through its 6 S, Nb2 shares a face with 1 Rh, edges with 6 Nb, and corners with 3 Rh.", "The relaxed crystal is itself among the listed phases, one built by analogy with a form of CoNb₃S₆.", "No lower state came from starting with parallel or opposed spins.", "It has no gap, as the valence and conduction bands overlap, by at least 0.25 eV."]}, "run_times": {"relaxation_and_ground_state": ["The learned potential PET-MAD, first guess at the structure, which DFT may not use (20 atoms): 10 s on 4 vCPUs (AMD EPYC).", "r²SCAN single point, 6 runs (20 atoms): from 16 s (108 k-points, light settings) to 31 s (108 k-points, spin-polarised, light settings) on 4 vCPUs (AMD EPYC), summing to 2.4 min.", "r²SCAN single point, 5 runs: from 9 s (20 atoms, 108 k-points, spin-polarised, light settings) to 31 s (40 atoms, 72 k-points, spin-polarised, light settings) on 16 vCPUs (AMD EPYC), summing to 1.9 min.", "r²SCAN relaxation (20 atoms, 196 k-points, 6 steps): 15 s on 16 vCPUs (AMD EPYC).", "r²SCAN single point with band energies, 3 runs (20 atoms, 196 k-points): from 12 s (bands at 20 k-points) to 36 s (bands at 199 k-points) on 16 vCPUs (AMD EPYC), summing to 76 s.", "r²SCAN single point with band energies (20 atoms, 196 k-points, bands at 6 k-points): 24 s on 4 vCPUs (AMD EPYC).", "Together these used 66 vCPU-minutes."]}}